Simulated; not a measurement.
{"property": "hyperfine couplings of a paramagnetic defect, as ESR and ENDOR would see them", "host": "α-Al₂O₃", "formula": "Al2O3", "defect": "C on a site of O next to Ga on a site of Al", "symbol": "C_O–Ga_Al", "charge": 1, "spin_S": "1/2", "method": "Every coupling is calculated by DFT, and not measured, in the plane-wave PAW program VASP 6.6.1 (a patched build), with the tensors as in Szász, Hornos, Marsman and Gali (Phys. Rev. B 88, 075202). Each is under its method's name: the screened hybrid HSE06; DD-PBE0, an unscreened hybrid with a share of 1/ε∞ = 0.322 of exact exchange (with ε∞ from r²SCAN in our DFT code); the meta-GGA r²SCAN; or the GGA PBEsol. With less exact exchange a trapped carrier tends to spread further. The cell has 190 sites, on r²SCAN's lattice from our DFT code, with the Γ point alone, a cutoff of 405 eV and the PAW files Al_GW, C, Ga_d_GW and O. The starting structure and the spin came from an earlier search over sites, shapes and spins, in r²SCAN and HSE06 in our DFT code. HSE06 relaxed it at that spin, aiming at forces under 0.05 eV/Å. Each method was then made self-consistent at that one structure and spin, from HSE06's orbitals. The contact term includes VASP's perturbative term for the core's polarisation at C and O, which VASP finds with a GGA's potential in every method. It leaves out the frozen core's polarisation at Al and Ga. The calculation is scalar-relativistic, with no spin–orbit coupling, and so has no g shift and no orbital term. It has no vibrations either. Nuclear spins, moments and abundances are from EasySpin's table, after Stone (IAEA INDC(NDS)-0658 and 0650).", "lab_check": "For nuclei other than transition-metal guests' own, the method passed its check against 73 measured couplings of 45 centres: HSE06's median error in a coupling's size was 7%, with 65 within 30%. DD-PBE0's was 7%, r²SCAN's 10% and PBEsol's 19%. HSE06's median error in 16 measured quadrupole couplings' sizes was 8%, and 58 of 71 centres had the point group of their source's model. Signs weren't checked, and many of the measured values were read from abstracts or from others' tables. Another 8 measured centres have no finished calculation.", "known_error": "In tests in HSE06 on a few centres, the largest coupling of the atom with the most spin changed by up to 7% in a cell twice as large (5 centres, in SiC, AlN, Si₃N₄ and HfO₂), by up to 3% with a higher cutoff and finer grids (9 centres), and by under 1% when relaxed further (10). In the first two of those tests, weaker couplings changed by up to 11% and 6%. All of those were at the Γ point. For five more centres in smaller cells of InGaZnO₄, In₂O₃ and ZnO, three of them at a mean-value point, the higher cutoff and finer grids changed none by over 4%. In narrower gaps the spin reaches further, and the errors are larger: for Se⁺ in Si, in PBEsol, 512 sites on a mesh changed the nearest Si's coupling by about 20%, and a weaker one by over a factor of two. Each PAW file was tested on a few small radicals or free ions, against all-electron X2C in PySCF in the same functional, with the coupling's operator by our own code. Each isotope below has VASP's error in a for the worst test with s-like spin, and for the worst with pure p or d spin, whose a comes from polarisation alone, where there was such a test. Those errors are percentages of the all-electron HSE06 value, and a positive one lies on the side away from zero. With p or d spin, much of r²SCAN's and PBEsol's difference from HSE06 in a is this error in the core's treatment, so b and the atoms' spins compare the functionals more fairly. The field gradients weren't tested in that way. Quadrupole couplings of B, Zn, Ga, Ge and In may be somewhat off. Searching 61 defects again, with three times the random moves, found a lower state at 7 of their 183 stable charges (4%).", "definitions": "Couplings are for H = S·A·I, with the state's whole spin S, and include the sign of the isotope's magnetic moment. The isotropic part a is the contact term. The axial part b is half of the dipolar principal value of largest size, so an axial tensor has a + 2b along its axis and a − b across it. At g = 2, 28.0 MHz splits a line by 1 mT. Vzz is the electric field gradient's principal value of largest size, and η is |Vxx − Vyy|/|Vzz|. In the methods other than HSE06, b and Vzz are from the principal values whose axes lie nearest to HSE06's. An atom's spin is the net spin, in electrons, of all the space that is nearer to it than to any other atom, so a vacancy's is shared among its neighbours. The parts by angular momentum are those within its PAW sphere, which misses much of a diffuse orbital and can take in some of a neighbour's. Places are in Å from the defect's middle. They and the axes are in the Cartesian frame of the primitive cell below. A small v is a vacancy.", "notes": ["In the search this charge was never the lowest, at any Fermi level in the gap, so it would be seen only out of equilibrium, as after light or irradiation.", "The quadrupole coupling of Al may be somewhat too small, through its PAW file."], "structure_in_HSE06": {"in_words": "One C lies 0.57 Å from a 4-fold site of O, with 1 O at 1.52 Å, 2 Al at 1.94 to 2.04 Å and 1 Ga at 2.01 Å. One Ga lies on a 6-fold site of Al, with 5 O at 1.89 to 2.11 Å and 1 C at 2.01 Å. Those two atoms are 2.01 Å apart. Of the host's other atoms, these have drawn apart: O–Al from 1.97 to 2.81 Å.", "atoms_as_element_x_y_z_spin": ["C -0.56 0.81 0.21 0.66", "Ga 0.56 -0.81 -0.21 0.03", "O -0.98 1.62 -1.01 0.04", "O 2.27 -0.90 0.61 0.00", "O -0.41 -2.22 0.62 0.01", "Al -1.98 0.57 1.51 0.00", "O 1.32 -2.08 -1.59 0.00", "Al 0.84 1.92 -0.76 0.02", "O -0.94 -0.91 -1.65 0.06", "O 1.38 0.48 -1.68 0.00", "Al 0.52 2.04 1.99 0.04", "O -0.14 3.23 0.66 0.06"]}, "spin_on_all_atoms_by_element": {"HSE06": {"Al": 0.07, "C": 0.66, "Ga": 0.03, "O": 0.23}, "DD-PBE0": {"Al": 0.07, "C": 0.68, "Ga": 0.03, "O": 0.22}, "r²SCAN": {"Al": 0.07, "C": 0.66, "Ga": 0.03, "O": 0.25}, "PBEsol": {"Al": 0.08, "C": 0.61, "Ga": 0.03, "O": 0.28}}, "isotopes": {"¹³C": {"I": "1/2", "γ/2π_MHz/T": 10.708, "natural_abundance_percent": 1.07, "tests_on_radicals": {"with s-like spin": {"all_electron_a_in_HSE06_MHz": 288, "VASP's_error_percent": {"HSE06": 1, "r²SCAN": 9, "PBEsol": 5}}, "with pure p spin": {"all_electron_a_in_HSE06_MHz": 83.2, "VASP's_error_percent": {"HSE06": 5, "r²SCAN": 40, "PBEsol": 19}}, "VASP's_error_in_b_in_HSE06_percent": 3}}, "⁶⁹Ga": {"I": "3/2", "γ/2π_MHz/T": 10.248, "Q_barn": 0.171, "natural_abundance_percent": 60.108, "tests_on_radicals": {"with s-like spin": {"all_electron_a_in_HSE06_MHz": 1783, "VASP's_error_percent": {"HSE06": -1, "r²SCAN": -3, "PBEsol": 0}}, "with pure p spin": {"all_electron_a_in_HSE06_MHz": -310, "VASP's_error_percent": {"HSE06": 22, "r²SCAN": 31, "PBEsol": 5}}, "VASP's_error_in_b_in_HSE06_percent": -2}}, "¹⁷O": {"I": "5/2", "γ/2π_MHz/T": -5.774, "Q_barn": -0.0256, "natural_abundance_percent": 0.038, "tests_on_radicals": {"with s-like spin": {"all_electron_a_in_HSE06_MHz": -275, "VASP's_error_percent": {"HSE06": 3, "r²SCAN": 15, "PBEsol": 6}}, "with pure p spin": {"all_electron_a_in_HSE06_MHz": -58.8, "VASP's_error_percent": {"HSE06": 5, "r²SCAN": 69, "PBEsol": 19}}, "VASP's_error_in_b_in_HSE06_percent": 2}}, "²⁷Al": {"I": "5/2", "γ/2π_MHz/T": 11.103, "Q_barn": 0.1466, "natural_abundance_percent": 100.0, "tests_on_radicals": {"with s-like spin": {"all_electron_a_in_HSE06_MHz": 640, "VASP's_error_percent": {"HSE06": -1, "r²SCAN": -5, "PBEsol": 0}}, "with pure p spin": {"all_electron_a_in_HSE06_MHz": -118, "VASP's_error_percent": {"HSE06": 4, "r²SCAN": 11, "PBEsol": -4}}, "VASP's_error_in_b_in_HSE06_percent": 0}}}, "about_the_shells": "No symmetry was imposed on the runs. The approximate point group has those of the crystal's operations that keep the nearby atoms within 0.07 Å (0.2 Å in a flexible network, if its bonds match), and the main spins and their couplings within 15%, in HSE06 or on a mesh if one was run. Spins and tensors are averaged over it, since the supercell and its k-point often have less symmetry than the defect. Where they split like nuclei by more than that, the group found is too low. A shell is the nuclei of one element that lie about as far from the defect's middle and whose principal values match within about 5% of the largest, by symmetry or by chance. Its values are their mean, and its place, neighbours and axis are those of one of them. Only the defect's own atoms, those with the most spin and the most strongly coupled are given, and none that lies nearly as close to the defect's image in the next cell. The values are for one frozen structure, whose spin can be gathered on fewer atoms than ESR finds. A real centre that hops or tunnels between like distortions shows their average, and one on another of the host's sites may differ.", "approximate_point_group": "C1", "shells": [{"nucleus": "¹³C", "count": 1, "role": "the defect's own and the one with the most spin in HSE06", "place_Å": "-0.56 0.81 0.21", "neighbours": "1 O at 1.52 Å, 2 Al at 1.94 to 2.04 Å and 1 Ga at 2.01 Å", "spin_on_each_atom": {"HSE06": 0.664, "DD-PBE0": 0.675, "r²SCAN": 0.658, "PBEsol": 0.611}, "spin_in_its_sphere_in_HSE06": {"s": 0.022, "p": 0.366}, "isotropic_a_MHz": {"HSE06": 62.8, "DD-PBE0": 66.6, "r²SCAN": 126, "PBEsol": 51.9}, "core's_part_of_a_in_HSE06_MHz": -77.2, "axial_b_MHz": {"HSE06": 68.4, "DD-PBE0": 69.2, "r²SCAN": 70.4, "PBEsol": 62.4}, "principal_values_in_HSE06_MHz": [200, -7.14, -4.11], "axis_of_b_in_HSE06": "0.41 0.84 0.36"}, {"nucleus": "⁶⁹Ga", "count": 1, "role": "the defect's own", "place_Å": "0.56 -0.81 -0.21", "from_the_nearest_atom_with_the_most_spin_Å": 2.01, "neighbours": "5 O at 1.89 to 2.11 Å and 1 C at 2.01 Å", "spin_on_each_atom": {"HSE06": 0.029, "DD-PBE0": 0.028, "r²SCAN": 0.026, "PBEsol": 0.03}, "spin_in_its_sphere_in_HSE06": {"s": 0.008, "p": 0.016, "d": 0.01}, "isotropic_a_MHz": {"HSE06": 151, "DD-PBE0": 149, "r²SCAN": 134, "PBEsol": 154}, "axial_b_MHz": {"HSE06": 16.7, "DD-PBE0": 16.9, "r²SCAN": 16.2, "PBEsol": 16.0}, "principal_values_in_HSE06_MHz": [184, 135, 133], "axis_of_b_in_HSE06": "0.72 -0.65 -0.23", "quadrupole_coupling_eQVzz/h_MHz": {"HSE06": -27.9, "DD-PBE0": -28.3, "r²SCAN": -27.5, "PBEsol": -26.9}, "η_in_HSE06": 0.84}, {"nucleus": "¹⁷O", "count": 1, "place_Å": "-0.14 3.23 0.66", "from_the_nearest_atom_with_the_most_spin_Å": 2.5, "neighbours": "4 Al at 1.85 to 2.17 Å", "spin_on_each_atom": {"HSE06": 0.059, "DD-PBE0": 0.058, "r²SCAN": 0.06, "PBEsol": 0.065}, "spin_in_its_sphere_in_HSE06": {"s": 0.004, "p": 0.046}, "isotropic_a_MHz": {"HSE06": -27.8, "DD-PBE0": -29.0, "r²SCAN": -31.2, "PBEsol": -23.0}, "core's_part_of_a_in_HSE06_MHz": 7.5, "axial_b_MHz": {"HSE06": -9.75, "DD-PBE0": -9.61, "r²SCAN": -10.1, "PBEsol": -10.2}, "principal_values_in_HSE06_MHz": [-47.3, -18.1, -18.0], "axis_of_b_in_HSE06": "-0.05 0.99 -0.12", "quadrupole_coupling_eQVzz/h_MHz": {"HSE06": 2.09, "DD-PBE0": 2.08, "r²SCAN": 1.97, "PBEsol": 1.95}, "η_in_HSE06": 0.22}, {"nucleus": "¹⁷O", "count": 1, "place_Å": "-0.94 -0.91 -1.65", "from_the_nearest_atom_with_the_most_spin_Å": 2.56, "neighbours": "3 Al at 1.81 to 1.98 Å and 1 Ga at 2.08 Å", "spin_on_each_atom": {"HSE06": 0.059, "DD-PBE0": 0.056, "r²SCAN": 0.063, "PBEsol": 0.072}, "spin_in_its_sphere_in_HSE06": {"s": 0.003, "p": 0.049}, "isotropic_a_MHz": {"HSE06": -19.6, "DD-PBE0": -20.7, "r²SCAN": -22.1, "PBEsol": -15.4}, "core's_part_of_a_in_HSE06_MHz": 8.33, "axial_b_MHz": {"HSE06": -10.4, "DD-PBE0": -10.0, "r²SCAN": -11.2, "PBEsol": -12.0}, "principal_values_in_HSE06_MHz": [-40.4, -9.19, -9.15], "axis_of_b_in_HSE06": "0.32 0.44 0.84", "quadrupole_coupling_eQVzz/h_MHz": {"HSE06": 2.56, "DD-PBE0": 2.61, "r²SCAN": 2.45, "PBEsol": 2.27}, "η_in_HSE06": 0.27}, {"nucleus": "²⁷Al", "count": 1, "place_Å": "-1.98 0.57 1.51", "from_the_nearest_atom_with_the_most_spin_Å": 1.94, "neighbours": "5 O at 1.87 to 2.01 Å and 1 C at 1.94 Å", "spin_on_each_atom": {"HSE06": 0.0, "DD-PBE0": 0.0, "r²SCAN": -0.002, "PBEsol": 0.002}, "spin_in_its_sphere_in_HSE06": {"s": -0.004, "p": -0.004, "d": 0.002}, "isotropic_a_MHz": {"HSE06": -32.2, "DD-PBE0": -33.6, "r²SCAN": -35.5, "PBEsol": -27.3}, "axial_b_MHz": {"HSE06": 0.84, "DD-PBE0": 0.85, "r²SCAN": 0.74, "PBEsol": 0.82}, "principal_values_in_HSE06_MHz": [-33.5, -32.5, -30.5], "axis_of_b_in_HSE06": "-0.29 0.38 0.88", "quadrupole_coupling_eQVzz/h_MHz": {"HSE06": -12.5, "DD-PBE0": -12.6, "r²SCAN": -12.3, "PBEsol": -12.2}, "η_in_HSE06": 0.31}, {"nucleus": "¹⁷O", "count": 1, "place_Å": "-0.98 1.62 -1.01", "from_the_nearest_atom_with_the_most_spin_Å": 1.52, "neighbours": "1 C at 1.52 Å and 3 Al at 1.86 to 2.08 Å", "spin_on_each_atom": {"HSE06": 0.038, "DD-PBE0": 0.037, "r²SCAN": 0.041, "PBEsol": 0.04}, "spin_in_its_sphere_in_HSE06": {"s": 0.001, "p": 0.022}, "isotropic_a_MHz": {"HSE06": -4.58, "DD-PBE0": -4.96, "r²SCAN": -12.9, "PBEsol": -1.57}, "core's_part_of_a_in_HSE06_MHz": 4.24, "axial_b_MHz": {"HSE06": -8.14, "DD-PBE0": -8.18, "r²SCAN": -7.46, "PBEsol": -7.95}, "principal_values_in_HSE06_MHz": [-20.9, 5.04, 2.07], "axis_of_b_in_HSE06": "0.62 0.63 0.47", "quadrupole_coupling_eQVzz/h_MHz": {"HSE06": -8.74, "DD-PBE0": -8.82, "r²SCAN": -8.81, "PBEsol": -8.33}, "η_in_HSE06": 0.38}, {"nucleus": "¹⁷O", "count": 1, "place_Å": "-2.62 -0.96 0.63", "from_the_nearest_atom_with_the_most_spin_Å": 2.74, "neighbours": "4 Al at 1.83 to 1.99 Å", "spin_on_each_atom": {"HSE06": 0.023, "DD-PBE0": 0.022, "r²SCAN": 0.025, "PBEsol": 0.028}, "spin_in_its_sphere_in_HSE06": {"s": 0.001, "p": 0.018}, "isotropic_a_MHz": {"HSE06": -9.16, "DD-PBE0": -9.56, "r²SCAN": -10.2, "PBEsol": -7.56}, "core's_part_of_a_in_HSE06_MHz": 2.93, "axial_b_MHz": {"HSE06": -3.95, "DD-PBE0": -3.82, "r²SCAN": -4.38, "PBEsol": -4.63}, "principal_values_in_HSE06_MHz": [-17.1, -5.24, -5.19], "axis_of_b_in_HSE06": "0.73 0.64 -0.24", "quadrupole_coupling_eQVzz/h_MHz": {"HSE06": 2.5, "DD-PBE0": 2.52, "r²SCAN": 2.38, "PBEsol": 2.27}, "η_in_HSE06": 0.22}, {"nucleus": "²⁷Al", "count": 1, "place_Å": "-1.84 0.47 -2.40", "from_the_nearest_atom_with_the_most_spin_Å": 2.93, "neighbours": "6 O at 1.81 to 2.00 Å", "spin_on_each_atom": {"HSE06": 0.006, "DD-PBE0": 0.006, "r²SCAN": 0.006, "PBEsol": 0.007}, "spin_in_its_sphere_in_HSE06": {"s": 0.002, "p": 0.003, "d": 0.001}, "isotropic_a_MHz": {"HSE06": 13.7, "DD-PBE0": 13.1, "r²SCAN": 14.5, "PBEsol": 16.4}, "axial_b_MHz": {"HSE06": 1.67, "DD-PBE0": 1.64, "r²SCAN": 1.68, "PBEsol": 1.78}, "principal_values_in_HSE06_MHz": [17.0, 12.4, 11.6], "axis_of_b_in_HSE06": "0.42 0.57 0.71", "quadrupole_coupling_eQVzz/h_MHz": {"HSE06": 6.06, "DD-PBE0": 6.11, "r²SCAN": 5.78, "PBEsol": 5.8}, "η_in_HSE06": 0.68}], "agreement_between_methods": {"about": "Each is against HSE06. The overlap is 1 − Σ|s − s′|/Σ(|s| + |s′|) over all atoms, and is 1 where their spins are the same. The counts and the mean are over the shells above that have a principal value of 5 MHz or more in HSE06, and the mean is of the changes' sizes, in the principal value whose axis lies nearest to that of HSE06's largest.", "DD-PBE0": {"overlap_of_the_atoms'_spins": 0.99, "shells_with_the_same_sign_of_a": "8 of 8", "same_strongest_shell": true, "mean_change_in_the_largest_principal_value_percent": 2}, "r²SCAN": {"overlap_of_the_atoms'_spins": 0.98, "shells_with_the_same_sign_of_a": "8 of 8", "same_strongest_shell": true, "mean_change_in_the_largest_principal_value_percent": 15}, "PBEsol": {"overlap_of_the_atoms'_spins": 0.95, "shells_with_the_same_sign_of_a": "8 of 8", "same_strongest_shell": false, "mean_change_in_the_largest_principal_value_percent": 9}}, "host_crystal": {"space_group": "R-3c", "primitive_cell_Å": ["-4.7596 0.0000 0.0000", "2.3798 -4.1219 0.0000", "-2.3798 1.3740 4.3321"], "supercell_matrix": [[-2, -3, -1], [0, 2, -1], [3, 0, -1]], "nearest_image_Å": 12.7}, "run_times": ["a rough start in PBEsol or PBEsol+U, an HSE06 relaxation, and the couplings in HSE06 and then in the three other methods, in VASP (190 atoms): 4,712 s on 16 vCPUs (AMD EPYC)."]}